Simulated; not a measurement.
{"formula": "KLiCe2Se4", "space_group": "Cmcm", "property": "band gap", "method": {"name": "HSE06, without phonons or spin–orbit coupling", "program": "dft", "known_error": "We have no test on such magnets, and in our tests on 44 magnetic insulators of 3d metals HSE06 missed the measured gap by 0.7 eV on average."}, "notes": ["Coordinates of k are in the reciprocal axes of the conventional cell.", "The remaining notes are on the crystal's structure and ground state.", "r²SCAN leaves the 4f electron of trivalent Ce at the Fermi level, which can make an insulator a metal. A partly filled 4f shell has several states in r²SCAN, and a calculation can end in one that is up to 0.1 eV per atom above the lowest.", "r²SCAN+rVV10 can choose the wrong magnetic order, or give one to a crystal that really has none."], "values": {"band_gap_eV": 2.44, "gap_type": "indirect", "valence_top_at": "Γ", "conduction_bottom_at": "zone-boundary point k = (0, 1, 0)", "least_direct_gap_eV": 2.53, "least_direct_gap_at": "zone-boundary point k = (0, 1, 0.5)"}, "structure": {"cell": {"a": 4.328, "b": 14.267, "c": 14.815}, "sites": [["K", "4c", 0, 0.1088, 0.25], ["Li", "4c", 0, 0.8387, 0.25], ["Ce", "8f", 0, 0.3661, 0.0615], ["Se", "4a", 0, 0, 0], ["Se", "4c", 0, 0.4316, 0.25], ["Se", "8f", 0, 0.2648, 0.6128]], "relaxed_in": "r²SCAN+rVV10", "starting_structure": "a calculated one from the Alexandria database"}, "ground_state": {"method": "r²SCAN+rVV10", "program": "dft", "energy_above_hull_meV_per_atom": 8, "band_gap_eV": 0.56, "magnetic_order": "antiferromagnetic"}, "run_times": {"this_property": ["HSE06 single point with band energies (16 atoms, 20 k-points, bands at 4 k-points, spin-polarised): 16 min on 16 vCPUs (Intel Xeon)."]}}